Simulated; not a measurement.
{"subject": "A step of wet etching: the Si–Ge bond of Si(GeH₃)(OH)₂–GeH₃, attacked in water by Cl₂, as an oxidant, with 3 further water molecules", "context": "The cluster is a free molecule that stands for one site of SiGe, with no lattice to hold it. The etchant is met in HCl with an oxidant. Clusters and etchants are crossed systematically, so this needn't be a workable etch, and one step's rate isn't a film's etch rate.", "cluster_smiles": "O[Si:1](O)([GeH3])[GeH3:2]", "etchant_smiles": "[Cl:3][Cl:4]", "numbered_atoms": "1 is the centre, 2 leaves it, and 3 or an atom like it attacks, and parts from 4. Protons on N, O, S and halogens are free to move, so the names are of the starting forms.", "total_charge": 0, "method": {"search": "A learned potential (OrbMol-v2), with a correction for the solvent that we fitted to DFT, searched at random for the complexes, intermediates and saddles, with protons passing directly or by way of the other molecules. It kept only paths on which the named etchant breaks the named bond, though a water may bind the centre too, and which leave the cluster's other bonds whole. So an attack by another of the molecules, on another bond or on a capping group may be faster. Most of that search ran on a quicker network that we taught to copy the potential, which then refined the lowest. All structures are closed shells, so no path by way of radicals, or of the solid's own electrons and holes, was searched.", "structures_and_vibrations": "B3LYP-D4 in PySCF, in a C-PCM continuum of water with SMD's radii (but at least 2 Å for metals), then converged the lowest candidates, followed each saddle downhill to both its ends by relaxations in short steps, and gave the vibrations, by differences of its forces. Its basis is def2-SVP on H to F, and def2-TZVP on heavier atoms without the main groups' f functions, with diffuse functions on N, chalcogens and halogens. Every structure, vibration and energy here is from DFT or beyond. ", "energies": "Final energies are single points by PySCF, in the def2-TZVPD basis with density fitting, in SMD's continuum of water at 25 °C, with SMD18's radii for Br and I and at least 2 Å for each metal. Elements past Kr have def2's scalar-relativistic core potentials, and there is no other relativity, no spin–orbit coupling and no counterpoise correction. The second continuum is C-PCM, with 1.2 times the van der Waals radii (1.32 Å for H, and at least 2.4 Å for metals) and no surface tensions. The values in a vacuum are on the same structures. There most ions with two or more negative charges don't bind their last electrons, which only the basis holds in. CCSD(T) is a composite estimate of its basis limit in a vacuum, with ωB97M-V's solvation energy added: Hartree–Fock in quadruple zeta, MP2's correlation extrapolated from triple and quadruple zeta (both by PySCF), and Psi4's DLPNO-CCSD(T) less its local MP2 in triple zeta, with its normal cut-offs, but for a tight one on pairs and looser ones on triples. The bases are jun-cc-pV(n+d)Z for H, B to F and Al to Cl, cc-pwCVnZ for the d block, and aug-cc-pwCVnZ less its highest diffuse shell for the heavier p block, with core potentials from Cu on. The d block's outer cores and the heavier p block's d shells are correlated, and other cores are frozen. On 14 small reactions of ours, the local approximation was 0.014 eV (0.6% of their mean size) from canonical CCSD(T) on average, and at most 0.04 eV (3%), and bound every complex a little too weakly.", "charges_and_bond_orders": "Charges, Wiberg's bond orders (both in intrinsic atomic orbitals) and frontier levels are ωB97M-V's in SMD. Atoms are numbered by their lines in that point's own structure, and angles are in degrees.", "free_energies": "A free energy adds to each method's energy the zero-point and thermal terms of a rigid rotor and harmonic oscillator, with Grimme's free-rotor entropy for soft modes, at 1 mol/L. Each state is the lowest arrangement that was found for it, with no symmetry number or entropy of conformers, so values are for one bond. Changes of conformer and of hydrogen bonds, the moves of protons away from an intermediate's centre or within the reactants' and products' complexes, and a metal's uptake of water are all taken to be fast.", "barriers_and_rates": "The barrier is the largest rise in free energy along the path, from the separate reactants, their complex, or any intermediate that is reached before that rise's top. B3LYP-D4, with estimated thermal terms, judges which minima off the path are so reached. But where such a minimum seemed deep enough to raise the barrier, and its way in lay within about 30 kJ/mol of that top, ωB97M-V at 25 °C settles it for all methods. Every method's barrier is along the path that is lowest by ωB97M-V, which needn't be its own lowest. Rates are Eyring's, with no tunnelling or recrossing. The continuum is that of pure water at 25 °C at every temperature, which is a rough stand-in for a hot or concentrated bath, and its own entropy is counted in the energy. Bringing molecules together costs a gas's entropy here, so a barrier from the separate reactants probably grows too fast with temperature, by roughly 15 kJ/mol in 100 K, and these rates give no reliable activation energy."}, "known_errors": "These calculations missed their check against measurements, in every method. On 31 measured rates of molecules in water, ωB97M-V's barriers are 13 kJ/mol (17%) off on average, which is over a hundredfold in rate. It orders 49 of 53 clearly different pairs of molecules' rates rightly, but its differences are about as far off as the measured ones are large. Against 19 etch rates of Si, Ge and their compounds, each taken as one site's barrier, it's 27 kJ/mol (30%) off, and orders only 16 of 21 clear pairs rightly, so it doesn't predict selectivities. Its 22 activation energies are 30 kJ/mol (51%) too low on average. No molecule tested an oxidation, fluoride's attack on Si, or any bond of Si or Ge but Si–O, and nothing tested HfO₂, ZrO₂, a low-k film or any III–V compound but AlN. For bonds of Ge, ωB97M-V rightly makes SiGe slower than Si in TMAH, but with a barrier 40 kJ/mol (46%) too high. That of Ge in H₂O₂ is 57 (83%) too high, which wrongly makes it slower than Si there, though it really etches far faster. The products' complex is the lowest oxidised form that was found, which may lie further steps beyond the last saddle. In our own tests, three new searches in place of the one, with an earlier and less thorough way of following them up, moved 102 barriers by 4 kJ/mol (6%) on average, 13 of them by over 10, and by at most 26. Converging and vibrating the structures again in a triple-zeta basis on every atom moved 21 smaller cases' barriers by 1.2 kJ/mol (1.4%) on average, and by at most 4. The forces leave out the grid's response. Adding it, on a finer grid, moved 34 structures' free energies by 0.3 kJ/mol on average (0.4% of a typical barrier), and by at most 3.", "separate_reactants": {"about": "The zero of every level is the cluster alone at 1 mol/L, and the etchant together with its waters at 1 mol/L, each in the continuum.", "cluster": {"centre": "Si2", "centre's_charge": 1.14, "centre's_neighbours": [{"atoms": "Si2–Ge5", "group": "GeH₃, which leaves", "length_ang": 2.399, "bond_order": 0.91, "charge": 0.15}, {"atoms": "Si2–O1", "group": "OH", "length_ang": 1.664, "bond_order": 0.75, "charge": -0.91, "hydrogen_bonds_accepted": 0, "angle_from_the_leaving_atom": 110}, {"atoms": "Si2–O3", "group": "OH", "length_ang": 1.664, "bond_order": 0.75, "charge": -0.91, "hydrogen_bonds_accepted": 0, "angle_from_the_leaving_atom": 110}, {"atoms": "Si2–Ge4", "group": "GeH₃", "length_ang": 2.386, "bond_order": 0.94, "charge": 0.19, "angle_from_the_leaving_atom": 115}], "highest_filled_eV": -9.09, "lowest_empty_eV": 0.843}, "etchant_with_its_waters": {"molecules": "Cl₂ + 3 H₂O", "highest_filled_eV": -10.722, "imaginary_modes_counted_as_real_per_cm": ["30i"]}}, "mechanism": "oxidation in one step", "lowest_path_found": [{"point": "the reactants' complex", "molecules": "Ge₂SiH₈O₂ + Cl₂ + 3 H₂O", "free_energy_at_25_C_kJ_per_mol": {"ωB97M-V": 17.5, "PBE0-D3(BJ)": 14.0, "r²SCAN-D4": 15.7, "LC-ωPBE-D3(BJ)": 15.6, "ωB97M-V in C-PCM": 18.9}, "energy_without_thermal_terms_by_ωB97M-V_kJ_per_mol": -47.0, "centre": "Si2", "centre's_charge": 1.1, "centre's_neighbours": [{"atoms": "Si2–Ge5", "group": "GeH₃, which leaves", "length_ang": 2.394, "bond_order": 0.93, "charge": 0.18}, {"atoms": "Si2–O1", "group": "OH", "length_ang": 1.661, "bond_order": 0.75, "charge": -0.89, "hydrogen_bonds_accepted": 1, "angle_from_the_leaving_atom": 110}, {"atoms": "Si2–O3", "group": "OH", "length_ang": 1.665, "bond_order": 0.75, "charge": -0.9, "hydrogen_bonds_accepted": 0, "angle_from_the_leaving_atom": 106}, {"atoms": "Si2–Ge4", "group": "GeH₃", "length_ang": 2.394, "bond_order": 0.93, "charge": 0.17, "angle_from_the_leaving_atom": 115}]}, {"point": "saddle 1", "what": "Between the two ends of its descents, Si2–Cl7 forms, Ge5–Cl7 forms, Si2–Ge5 breaks and Cl6–Cl7 breaks.", "unstable_mode_per_cm": "198i", "that_mode_mostly_changes": ["Cl6–Cl7", "Ge5–Cl7", "Si2–Cl7", "Si2–Ge5"], "free_energy_at_25_C_kJ_per_mol": {"ωB97M-V": 78.0, "PBE0-D3(BJ)": 54.2, "r²SCAN-D4": 41.1, "LC-ωPBE-D3(BJ)": 90.6, "ωB97M-V in C-PCM": 85.6}, "energy_without_thermal_terms_by_ωB97M-V_kJ_per_mol": 11.9, "centre": "Si2", "centre's_charge": 1.19, "centre's_neighbours": [{"atoms": "Si2–Ge5", "group": "GeH₃(Cl), which leaves", "length_ang": 2.561, "bond_order": 0.69, "charge": 0.15}, {"atoms": "Si2–O1", "group": "OH", "length_ang": 1.63, "bond_order": 0.81, "charge": -0.9, "hydrogen_bonds_accepted": 1, "angle_from_the_leaving_atom": 111}, {"atoms": "Si2–O3", "group": "OH", "length_ang": 1.656, "bond_order": 0.72, "charge": -0.9, "hydrogen_bonds_accepted": 0, "angle_from_the_leaving_atom": 94}, {"atoms": "Si2–Ge4", "group": "GeH₃", "length_ang": 2.395, "bond_order": 0.92, "charge": 0.2, "angle_from_the_leaving_atom": 120}, {"atoms": "Si2–Cl7", "group": "Cl(Cl)(Ge)", "length_ang": 2.913, "bond_order": 0.13, "charge": 0.02, "hydrogen_bonds_accepted": 0, "angle_from_the_leaving_atom": 62}], "other_changing_bonds": [{"atoms": "Ge5–Cl7", "length_ang": 2.841, "bond_order": 0.19}, {"atoms": "Cl6–Cl7", "length_ang": 2.203, "bond_order": 0.73}]}, {"point": "the products' complex", "molecules": "GeSiH₆O₃ + GeH₃Cl₂⁻ + H₃O⁺ + H₂O", "free_energy_at_25_C_kJ_per_mol": {"ωB97M-V": -361.0, "PBE0-D3(BJ)": -351.4, "r²SCAN-D4": -355.2, "LC-ωPBE-D3(BJ)": -361.2, "ωB97M-V in C-PCM": -355.7}, "energy_without_thermal_terms_by_ωB97M-V_kJ_per_mol": -438.2, "centre": "Si2", "centre's_charge": 1.56, "centre's_neighbours": [{"atoms": "Si2–Ge5", "group": "GeH₃(Cl)(Cl), which leaves", "length_ang": 4.307, "bond_order": 0, "charge": 0.59}, {"atoms": "Si2–O1", "group": "OH", "length_ang": 1.665, "bond_order": 0.69, "charge": -0.86, "hydrogen_bonds_accepted": 1}, {"atoms": "Si2–O3", "group": "OH", "length_ang": 1.656, "bond_order": 0.72, "charge": -0.88, "hydrogen_bonds_accepted": 1}, {"atoms": "Si2–Ge4", "group": "GeH₃", "length_ang": 2.379, "bond_order": 0.91, "charge": 0.17}, {"atoms": "Si2–O10", "group": "OH", "length_ang": 1.634, "bond_order": 0.8, "charge": -0.91, "hydrogen_bonds_accepted": 0}]}], "barrier": {"at_25_C_kJ_per_mol": {"ωB97M-V": 78.0, "PBE0-D3(BJ)": 54.2, "r²SCAN-D4": 41.1, "LC-ωPBE-D3(BJ)": 90.6, "ωB97M-V in C-PCM": 85.6}, "range_over_the_methods_kJ_per_mol": 49.5, "that_range_as_percent_of_ωB97M-V's_barrier": 63, "by_ωB97M-V_it_runs": "from the separate reactants to saddle 1", "its_parts_by_ωB97M-V_kJ_per_mol": {"energy_in_a_vacuum": -6.6, "the_continuum": 18.4, "zero_point_energy": 7.7, "thermal_enthalpy": -1.8, "minus_T_times_entropy": 60.2}, "the_same_rise_by_the_structures'_B3LYP-D4_kJ_per_mol": 55.9}, "rates": [{"celsius": 25, "barrier_by_ωB97M-V_kJ_per_mol": 78.0, "log10_of_the_rate_per_second_with_1_mol_per_L_of_etchant": {"ωB97M-V": -0.9, "PBE0-D3(BJ)": 3.3, "r²SCAN-D4": 5.6, "LC-ωPBE-D3(BJ)": -3.1, "ωB97M-V in C-PCM": -2.2}, "log10_of_the_dilute_rate_constant_from_the_separate_reactants_by_ωB97M-V_L_per_mol_s": -0.9}, {"celsius": 80, "barrier_by_ωB97M-V_kJ_per_mol": 89.4, "log10_of_the_rate_per_second_with_1_mol_per_L_of_etchant": {"ωB97M-V": -0.4, "PBE0-D3(BJ)": 3.2, "r²SCAN-D4": 5.1, "LC-ωPBE-D3(BJ)": -2.2, "ωB97M-V in C-PCM": -1.5}}], "net_reaction": {"about": "That bond's reaction with the neutral reagent, between separate molecules in the continuum with no explicit water, each at 1 mol/L but for water, which is pure. The path's own products may differ from these, as by taking up water. Against eight measured equilibria, ωB97M-V's net reactions are 28 kJ/mol (109%) too favourable for the four in which HF replaces a borate's OH, and 6 (47%) off on average for the rest.", "smiles": "ClCl + O[Si](O)([GeH3])[GeH3] >> O[Si](O)(Cl)[GeH3] + [Cl][GeH3]", "free_energy_at_25_C_kJ_per_mol": {"ωB97M-V": -364.3, "PBE0-D3(BJ)": -352.4, "r²SCAN-D4": -361.8, "LC-ωPBE-D3(BJ)": -362.2, "CCSD(T)": -359.1, "ωB97M-V in C-PCM": -356.4}, "energy_without_thermal_terms_by_ωB97M-V_kJ_per_mol": -365.4}, "other_saddles_or_held_points": {"about": "These are the structures' own B3LYP-D4 energies, with no thermal terms, above the reactants' complex. None is on the paths above.", "list": [{"between": ["the products' complex", "a side reaction's product"], "is_a_saddle": true, "energy_kJ_per_mol": 35.0, "changing_bonds_ang": ["Si–Ge 2.53", "Si–Cl 3.15", "Ge–Cl 2.93", "O–H 6.08"]}]}, "starts_in_the_search": 7131, "series": ["Si–GeH₃, with OH or GeH₃ on the centre, in which what changes is the number of GeH₃ groups on the centre", "Si(GeH₃)–GeH₃, with H or OH on the centre, in which what changes is the number of OH groups on the centre", "Si(GeH₃)–GeH₃, with OH or F on the centre, in which what changes is the number of F groups on the centre", "M(OH)₂ with two M′H₃ groups, one of which leaves, in which what changes is the elements M and M′", "Si(GeH₃)(OH)₂–GeH₃ with each etchant"], "structures_ang": {"the separate cluster": ["O -1.335 -1.035 1.150", "Si -0.541 0.064 0.185", "O -1.574 1.255 -0.349", "Ge 1.015 1.164 1.622", "Ge 0.428 -1.064 -1.697", "H -1.884 -1.717 0.731", "H -2.167 1.060 -1.092", "H 0.290 1.842 2.804", "H 2.030 0.153 2.190", "H 1.793 2.245 0.845", "H 1.190 -0.071 -2.600", "H 1.421 -2.152 -1.238", "H -0.665 -1.744 -2.552"], "the reactants' complex": ["O 0.434 -1.114 -0.243", "Si 0.653 0.533 -0.200", "O -0.729 1.298 0.324", "Ge 1.081 1.169 -2.468", "Ge 2.369 1.110 1.366", "Cl -1.489 0.528 2.584", "Cl -2.081 -0.142 4.452", "O -2.861 0.724 -1.152", "O -1.916 -1.814 -1.549", "O 0.793 -2.406 2.080", "H 0.528 -1.618 0.613", "H -1.556 1.156 -0.226", "H 2.367 0.502 -2.999", "H 1.251 2.698 -2.588", "H -0.090 0.746 -3.382", "H 3.748 0.669 0.833", "H 2.140 0.414 2.726", "H 2.411 2.633 1.604", "H -2.871 1.217 -1.987", "H -2.607 -0.202 -1.399", "H -1.702 -2.041 -2.467", "H -1.044 -1.667 -1.113", "H 1.210 -1.757 2.671", "H -0.040 -2.637 2.521"], "saddle 1": ["O 0.473 0.305 -1.262", "Si -0.056 1.526 -0.320", "O 0.581 2.907 -0.974", "Ge -2.443 1.671 -0.187", "Ge 1.343 1.684 1.818", "Cl -1.939 -2.103 2.152", "Cl -0.547 -0.437 1.776", "O -1.177 -1.933 -1.705", "O 2.391 -1.277 -0.506", "O 0.732 -3.428 -0.388", "H 1.257 -0.270 -0.971", "H 0.254 3.766 -0.663", "H -3.061 0.279 -0.404", "H -2.954 2.641 -1.272", "H -2.842 2.204 1.200", "H 0.853 3.072 2.277", "H 1.602 0.812 3.053", "H 2.666 1.788 1.027", "H -0.679 -1.092 -1.618", "H -1.993 -1.785 -1.202", "H 2.689 -1.048 0.388", "H 1.873 -2.119 -0.406", "H -0.018 -2.992 -0.863", "H 0.995 -4.170 -0.953"], "the products' complex": ["O -0.536 0.796 -0.843", "Si -0.241 -0.751 -1.381", "O 1.018 -1.162 -0.388", "Ge 0.310 -0.824 -3.694", "Ge -1.686 -0.100 2.624", "Cl -2.596 -2.155 1.777", "Cl -0.621 2.230 3.525", "O 0.812 2.208 0.903", "O 2.651 0.505 1.065", "O -1.537 -1.722 -1.161", "H -1.257 1.297 -1.257", "H 2.188 -0.174 0.518", "H 0.647 -2.267 -4.115", "H -0.874 -0.325 -4.545", "H 1.532 0.072 -3.970", "H -2.203 -0.292 4.044", "H -2.467 0.788 1.665", "H -0.245 -0.464 2.299", "H 1.363 -2.068 -0.435", "H 0.323 2.246 1.789", "H 0.223 1.717 0.246", "H 3.454 0.740 0.572", "H -1.897 -1.872 -0.256", "H 1.640 1.575 1.020"]}, "run_times": ["search by a learned potential (OrbMol-v2) plus a model of solvation (24 atoms): 490 s on 32 vCPUs (AMD EPYC).", "convergence of saddles, with the descents to their ends, by B3LYP-D4 in C-PCM water, in PySCF (24 atoms): 2,540 s on 8 vCPUs (Intel Xeon).", "relaxation of the lowest candidates by B3LYP-D4 in C-PCM water, in PySCF, 2 runs (24 atoms): 497 to 565 s each on 8 vCPUs (AMD EPYC, Intel Xeon).", "vibrations by B3LYP-D4 in C-PCM water, in PySCF, 4 runs (13 to 24 atoms): 135 to 1,007 s each on 16 vCPUs (AMD EPYC).", "search by a learned potential (OrbMol-v2) plus a model of solvation, 2 runs (11 to 13 atoms): 92 to 191 s each on 16 vCPUs (Intel Xeon).", "relaxation of the lowest candidates by B3LYP-D4 in C-PCM water, in PySCF, 5 runs (2 to 13 atoms): 12 to 197 s each on 4 vCPUs (AMD EPYC).", "vibrations by B3LYP-D4 in C-PCM water, in PySCF, 4 runs (2 to 11 atoms): 7 to 173 s each on 4 vCPUs (AMD EPYC).", "search by a learned potential (OrbMol-v2) plus a model of solvation, 3 runs (2 to 10 atoms): 12 to 34 s each on 4 vCPUs (AMD EPYC).", "def2-TZVPD single points in PySCF, in four functionals in SMD water, and in ωB97M-V also in C-PCM and a vacuum, 8 runs (2 to 24 atoms): 28 to 1,275 s each on 4 vCPUs (AMD EPYC)."]}